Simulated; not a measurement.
{"formula": "PuF3", "space_group": "P6_3/mmc", "property": "dielectric response", "method": {"name": "r²SCAN finite displacements for the vibrations and the Born charges, by forces and Berry phases, and HSE06 perturbation theory for the electronic permittivity, at 0 K, in its magnetic order", "program": "dft", "known_error": "In our tests of this method on magnetic insulators in which HSE06 gave a value, most of them with a U, the electronic permittivity was typically 5% from the measured one (12 crystals, whose mean errors reached 10%), and the static one typically 7% (15, many measured at room temperature, whose mean errors reached 21%)."}, "notes": ["Perturbation theory here doesn't take r²SCAN with spin, so the electronic permittivity is HSE06's, on the same structure.", "The indices and the reflectance, at normal incidence, hold well below the gap and above the vibrations, and the polarisability is by Clausius and Mossotti's relation. A single permittivity is a mean over directions, and the single index and the reflectance follow from the mean electronic permittivity. The principal indices are listed lowest first, and the birefringence is their spread.", "Tensors have x along a and y in the plane of a and b, and a Born tensor is that of the atom at its site's listed position, with a row for each direction of the field. An element's sites are numbered in the structure's order.", "The listed frequencies are harmonic, at Γ and transverse, with each degenerate set given once. Stability away from Γ wasn't calculated.", "The values leave out spin–orbit coupling.", "The remaining notes are on the crystal's structure and ground state.", "A real form can lie above another if it is made at high pressure or temperature. DFT can also misrank two forms, as r²SCAN puts rutile above anatase, and hcp Co above bcc.", "A partly filled 5f shell has several states in r²SCAN, and a calculation can end in one that is up to 0.1 eV per atom above the lowest, with another gap and another ranking of the magnetic orders.", "r²SCAN puts the filled 5f levels of plutonium too high and the empty ones too low, so the real gap may be much wider than r²SCAN's, as it was by 1.5 to 2 eV in our tests of three dioxides.", "With spin–orbit coupling a gap in r²SCAN is usually too narrow, so it needn't be nearer the real one than the gap without.", "r²SCAN can choose the wrong magnetic order, or give one to a crystal that really has none."], "caution": "Some of these results are doubtful; see the notes after them.", "structure": {"cell": {"a": 4.103, "c": 7.166}, "sites": [["Pu", "2c", "1/3", "2/3", 0.25], ["F", "2b", 0, 0, 0.25], ["F", "4f", "1/3", "2/3", 0.579]], "relaxed_in": "r²SCAN", "starting_structure": "a calculated one from the Materials Project"}, "values": {"static_permittivity": 12.6, "electronic_permittivity": 2.88, "ionic_permittivity": 9.72, "refractive_index": 1.7, "principal_refractive_indices": [1.688, 1.688, 1.717], "birefringence": 0.029, "reflectance_below_the_gap": 0.067, "electronic_polarisability_Å3_per_formula_unit": 4.81, "static_permittivity_tensor": [[12.4, 0, 0], [0, 12.4, 0], [0, 0, 12.9]], "electronic_permittivity_tensor": [[2.85, 0, 0], [0, 2.85, 0], [0, 0, 2.95]], "born_charges_e": [{"site": "Pu", "mean": 4.09, "tensor": [[4.0, 0, 0], [0, 4.0, 0], [0, 0, 4.29]]}, {"site": "F1", "mean": -1.37, "tensor": [[-1.76, 0, 0], [0, -1.76, 0], [0, 0, -0.59]]}, {"site": "F2", "mean": -1.36, "tensor": [[-1.12, 0, 0], [0, -1.12, 0], [0, 0, -1.85]]}], "infrared_active_frequencies_cm-1": [148, 166, 246, 385], "permittivity_that_each_adds": [1.52, 5.99, 1.8, 0.41], "other_optical_frequencies_cm-1": [61, 127, 137, 205, 254, 263, 274, 389, 422, 475], "highest_polar_longitudinal_frequency_cm-1": 458}, "measured": ["Measured on PuF3 (P-3c1): refractive index 1.685 (at 589 nm, along c).", "Measured on PuF3 (P-3c1): refractive index 1.684 (at 589 nm, in the basal plane)."], "ground_state": {"method": "r²SCAN", "program": "dft", "energy_above_hull_meV_per_atom": 15, "magnetic_order": "ferromagnetic", "kind_of_order_is_decided_in_this_method": false}, "notes_on_the_results": {"notes": ["Of the 9.72 that the ions add to the mean permittivity, 5.99 comes from the vibration at 166 cm⁻¹ (kinetic energy 83% F and 17% Pu), 1.80 from that at 246 cm⁻¹ (92% F) and 1.52 from that at 148 cm⁻¹ (89% F and 11% Pu). The polar vibrations' mean frequency, weighted by what each adds and taken over inverse squares, is 175 cm⁻¹.", "The lowest optical vibration's kinetic energy is 96% Pu, and the highest one's 100% F.", "Where the gap without exact exchange is narrow or closed, as it is here, HSE06's electronic permittivity can be far off.", "The structure's symmetry forbids piezoelectricity.", "For comparison, the crystal was relaxed again and calculated wholly in PBEsol, with a U of 4 eV on Pu. Its volume there is 0.8% smaller. Its gap on the k-mesh is then 3.55 eV. That gives a mean electronic permittivity of 3.14 and a static one of 14.0, with the lowest vibration at 58 cm⁻¹. That relaxation, and any run in PBEsol with phonons or Berry phases, count in this record's times, but not in its values.", "The remaining notes are on the crystal's structure and ground state.", "The crystal lies 15 meV per atom above another structure of this formula, one built by analogy with a form of NdF₃, in space group P-3c1.", "The ground state's moments on plutonium are the spins alone, without the orbital moments that spin–orbit coupling brings. The real moments on plutonium, and their order, may be quite different, or they may vanish.", "The magnetic order is undecided, since the lowest states are too close to rank with confidence."]}, "run_times": {"this_property": ["r²SCAN finite-difference Γ-point phonons with their ground state (8 atoms, 320 k-points, spin-polarised): 74 s on 16 vCPUs (AMD EPYC).", "r²SCAN single point with Berry-phase polarisation, 3 runs (8 atoms, 486 k-points, spin-polarised): 49 to 83 s each on 4 vCPUs (AMD EPYC), summing to 3.4 min.", "r²SCAN single point with Berry-phase polarisation, 4 runs (8 atoms, 486 k-points, spin-polarised): 51 to 63 s each on 16 vCPUs (AMD EPYC), summing to 3.7 min.", "HSE06 single point (8 atoms, 81 k-points, spin-polarised): 34 s on 16 vCPUs (AMD EPYC).", "HSE06 DFPT permittivity and Born charges with their ground state (8 atoms, 81 k-points, spin-polarised): 4.3 min on 16 vCPUs (AMD EPYC).", "PBEsol+U single point, 5 runs (8 atoms, spin-polarised): from 6 s (75 k-points, light settings) to 21 s (486 k-points) on 4 vCPUs (AMD EPYC), summing to 54 s.", "PBEsol+U search for the lowest filling of the orbitals, 2 runs (8 atoms, 32 k-points, spin-polarised, light settings): 4 to 10 s each on 4 vCPUs (AMD EPYC).", "PBEsol+U relaxation (8 atoms, 144 k-points, spin-polarised, 6 steps): 19 s on 4 vCPUs (AMD EPYC).", "PBEsol+U single point with band energies, 2 runs (8 atoms, 486 k-points, spin-polarised): 17 s (bands at 10 k-points) and 22 s (bands at 65 k-points) on 4 vCPUs (AMD EPYC).", "PBEsol+U DFPT Γ-point phonons, permittivity and Born charges with their ground state (8 atoms, 144 k-points, spin-polarised): 85 s on 16 vCPUs (AMD EPYC).", "Together these used 3.4 vCPU-hours."]}}